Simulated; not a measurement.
{"film": "amorphous In–Ga–Zn oxide (In:Ga:Zn = 2:1:2)", "defect": "one H in an oxygen vacancy", "method": "Plane-wave PAW DFT in VASP 6.6.1, with the potentials In_d, Ga_d_GW, Zn, O and H, at 450 eV, in a periodic amorphous cell of about 72 metal atoms, made self-consistent at the one k-point (¼, ¼, ¼). Each run begins with a rough one in PBEsol, which in a charged cell gives a BRMIX warning, as it starts from neutral atoms. Every run is a single point at a structure that r²SCAN relaxed in our DFT code, in a cell that a learned potential had quenched. A defect's structure is a minimum from a search about one site. It needn't be the lowest there, nor its charge the stable one. The cell has one defect for about 100 O, and a uniform background cancels any charge. Its O are matched to the perfect film's by the least movement, which also names any vacant site, and a distance from the defect is from the nearest of that site and its H. r²SCAN and LAK are meta-GGAs, and HSE06 is a screened hybrid. A shift is a core electron's binding energy, as XPS sees it, less its element's mean in the perfect cell. An initial-state shift has no hole, and is that of the depth of r²SCAN's 1s level, for the metals too. A shift with the hole comes from the cost in total energy of taking an electron from one atom's O 1s, In 3d, Ga 2p or Zn 2p shell and out of the cell, while the valence electrons relax, without spin, and the atoms and the other core electrons are held. That cost less the 1s level's depth is set against its mean over eight O, or two atoms of that metal, drawn at random from the perfect cell, and the difference is added to the initial-state shift. A defect's cell is aligned with the perfect one on the levels of the half of the atoms that lie furthest from the defect. The atoms described are any hydroxyl's O, the nearest metal to any H on metal and, where electrons are trapped, the nearby metal or pair of metals whose spheres gain most s electrons in r²SCAN. Beside an H, those must also match the metals that hold the electrons in our DFT code. If that leaves no O or no metal, the most changed one is added, which is that within 4 Å whose 1s level the defect moves most, up or down. In, Ga and Zn count as bonded to O within 2.65, 2.35 and 2.5 Å, and to H within 2.45, 2.2 and 2.25, and H to O within 1.3.", "film's_making": "The film is modelled by 7 cubic, periodic and stoichiometric cells of 161 atoms, with no surface and no hydrogen of their own. A learned potential cooled each from a melt, at 10 K/ps from 1,900 to 700 K, at no pressure. 1 more of this film's cells was dropped for beginning to crystallise. r²SCAN relaxed the cells to zero pressure, though a cube keeps a shear stress of about 1 GPa, and aged them: it put a vacancy (neutral, and +2) or a proton at each O, or a hydride beside each metal atom, relaxed, undid that and relaxed again, and kept any form that was over 0.04 eV lower with no O–O or metal–metal bond. A wider search can still find lower ones. A sputtered or ALD film isn't made so, and its structure may differ.", "known_errors": "An initial-state shift can have the wrong sign beside a defect: in our first 450 or so defects, r²SCAN's hole added 0.4 to 1.0 eV at a hydroxyl, and took 0.3 to 1.0 eV from a metal with trapped electrons, 0.2 ± 0.1 from a hydride's metal and 0.1 ± 0.2 from an O beside a vacancy. Beside a charged defect that was alone, with no free carriers, the shifts would be roughly 0.2 eV higher for each positive charge and lower for each negative one, which can be 100% of them, and that isn't added. The few drawn atoms leave the zero of the shifts with a hole unsure by about 0.04 eV, or 8% of a shift of 0.5 eV. In five defects' cells, a cutoff of 600 eV or four k-points moved r²SCAN's shifts by at most 0.01 eV, or 2% of their mean size. Between gases, such shifts were within about 5% of those of PySCF with all electrons, though each metal had only two or three gases. No larger cell was tried, and no second code has repeated a film.", "lab_check": "Against hydroxyls' measured O 1s shifts in eight crystalline hydroxides and oxyhydroxides, r²SCAN's were 14% (0.16 eV) off on average, mostly too small, which passes our bar of 25%. LAK's and HSE06's were 12% off. In amorphous InGaZnO₄, ZnGa₂O₄ and ZnAl₂O₄, seven separations of O 1s from a metal's line, less the same in that metal's own oxide, were 92% (0.23 eV) off in r²SCAN, which misses that bar, though the sources themselves scatter by 0.1 to 0.3 eV. The shifts of metal–metal bonds in GaSe and InSe had the right sign and were 33% too small, but are too few for a test. No shift at a vacancy or a hydride was checked.", "series": "XPS shifts: single H atoms in oxygen vacancies in amorphous In–Ga–Zn oxide (In:Ga:Zn = 2:1:2)", "cell": {"name": "cell 7, site 105, from a later search", "atoms_with_no_defect": "In28 Ga14 Zn28 O91", "side_Å": 12.69, "film's_density_g/cm³": 6.03}, "charge": "−1", "hydrogen_is": "H on metal", "metals_about_the_vacant_site_in_the_perfect_film": "In2Zn", "atoms_within_4_Å_of_the_defect_or_described_below,_by_their_numbers_in_this_cell,_xyz_in_Å": "the vacant site: 0.09 -1.62 -1.61; H 160: 0.00 0.00 0.00; In 0: 1.67 -1.51 -1.84; Zn 59: -0.44 1.63 0.18; Zn 42: -1.11 -1.24 0.37; In 3: -1.10 -2.32 -2.83; O 153: -2.32 -2.22 -0.86; O 127: -2.57 0.11 0.47; Zn 54: -0.43 0.97 -2.40; O 102: -1.81 -0.29 -2.84; O 76: 1.34 2.28 0.13; O 151: -0.01 -2.52 1.26; O 145: 1.56 0.72 -2.28; Ga 33: 2.59 1.22 -0.66; O 157: 2.12 -3.72 -1.16; O 82: -0.99 2.64 -1.41; O 81: -1.28 2.22 1.87; O 125: 3.13 -0.57 -0.39; Zn 45: 0.94 -3.96 0.48; O 84: 0.31 -4.21 -3.56; O 123: 2.58 -1.96 -3.75; O 80: -0.25 -2.01 -4.98; Ga 36: 1.30 -2.96 -4.60; Ga 38: -2.78 1.02 2.06; In 27: -0.09 1.23 3.53; In 23: -3.45 -0.36 -1.42; Ga 39: 1.22 -5.18 -2.22; O 154: -2.90 -3.09 -3.51; O 144: 0.11 -5.44 -0.67", "about_this_form": ["A wider search in r²SCAN has since found a lower form at this site and charge.", "Its H is bonded as at charge +1, and metals nearby trap the two further electrons. Except in Ga-rich films with no In, such forms nearly always lie over their site's form at +1 in HSE06, even with the Fermi level at the conduction edge."], "atoms": [{"line": "O 1s of atom 127", "is": "the most changed O within 4 Å", "neighbours_(and_how_many_O_each_metal_has)": "Ga at 1.84 Å (4 O), Zn at 1.99 Å (3 O), In at 2.14 Å (5 O)", "from_the_defect_Å": 2.62, "in_the_perfect_film": "Ga at 1.90 Å (4 O), Zn at 1.96 Å (4 O), Zn at 2.02 Å (4 O), In at 2.42 Å (5 O)", "moved_from_there_Å": 0.7, "initial-state_shift_in_r²SCAN_eV": -0.15, "of_which_the_change_from_the_perfect_film_eV": -0.54, "shift_with_the_hole_eV": {"r²SCAN": -0.15, "LAK": -0.14, "HSE06": -0.17}}, {"line": "Zn 2p of atom 59", "is": "the nearest metal to an H on metal", "neighbours": "O at 1.90, 1.96 and 1.97 Å; H at 1.70 Å; nearest metal Zn at 2.66 Å", "from_the_defect_Å": 1.7, "in_the_perfect_film": "O at 1.86, 1.90, 1.99 and 2.02 Å; nearest metal Zn at 2.71 Å", "moved_from_there_Å": 0.18, "initial-state_shift_in_r²SCAN_eV": 0.38, "of_which_the_change_from_the_perfect_film_eV": 0.36, "shift_with_the_hole_eV": {"r²SCAN": -0.04, "LAK": -0.11, "HSE06": -0.03}}, {"line": "In 3d of atom 0", "is": "a metal with a share of the trapped electrons", "neighbours": "O at 2.16, 2.27, 2.27 and 2.36 Å; nearest metal In at 3.04 Å", "from_the_defect_Å": 1.6, "in_the_perfect_film": "O at 2.08, 2.08, 2.13, 2.27 and 2.27 Å; nearest metal Ga at 3.04 Å", "moved_from_there_Å": 0.47, "s_electrons_gained_in_r²SCAN": 0.15, "initial-state_shift_in_r²SCAN_eV": 0.52, "of_which_the_change_from_the_perfect_film_eV": 0.21, "shift_with_the_hole_eV": {"r²SCAN": -0.06, "LAK": -0.06, "HSE06": -0.08}}, {"line": "In 3d of atom 3", "is": "a metal with a share of the trapped electrons", "neighbours": "O at 2.08, 2.15, 2.32, 2.33 and 2.47 Å; nearest metal In at 3.04 Å", "from_the_defect_Å": 1.84, "in_the_perfect_film": "O at 2.05, 2.09, 2.15, 2.25, 2.40 and 2.48 Å; nearest metal Ga at 3.10 Å", "moved_from_there_Å": 0.29, "s_electrons_gained_in_r²SCAN": 0.08, "initial-state_shift_in_r²SCAN_eV": 0.15, "of_which_the_change_from_the_perfect_film_eV": 0.01, "shift_with_the_hole_eV": {"r²SCAN": -0.36, "LAK": -0.4, "HSE06": -0.41}}], "other_atoms_within_4_Å": {"columns": "the atom (and its neighbours), its distance from the defect in Å, its initial-state shift in r²SCAN, and the change in that from the perfect film, in eV", "rows": ["Zn 42 (3 O and 1 H, was 4 O) 1.71 0.68 0.75", "O 153 (In2GaZn) 2.60 0.30 -0.03", "Zn 54 (4 O) 2.62 0.23 -0.03", "O 102 (In2Zn2) 2.63 0.01 0.17", "O 76 (InGaZn) 2.65 -0.66 -0.23", "O 151 (InZn2) 2.82 0.30 0.06", "O 145 (In2GaZn) 2.85 0.12 0.07", "Ga 33 (5 O) 2.94 -0.11 0.04", "O 157 (InGa2Zn) 2.95 0.53 -0.02", "O 82 (In2Zn2) 3.15 -0.18 0.11", "O 81 (InGaZn2) 3.17 0.69 0.20", "O 125 (In2GaZn) 3.21 0.39 -0.10", "Zn 45 (4 O) 3.25 0.29 0.14", "O 84 (In2Ga2) 3.25 0.59 -0.20", "O 123 (In2Ga) 3.30 0.13 -0.28", "O 80 (InGaZn2) 3.41 0.15 -0.26", "Ga 36 (4 O) 3.49 -0.06 -0.15", "Ga 38 (4 O) 3.60 0.01 -0.07", "In 27 (5 O) 3.74 0.23 0.07", "In 23 (5 O) 3.75 0.10 -0.05", "Ga 39 (5 O) 3.79 0.06 -0.08", "O 154 (InZn2) 3.83 -0.72 -0.22", "O 144 (Ga2Zn2) 3.93 0.42 0.07"]}, "initial-state_shifts_in_r²SCAN_of_the_cell's_90_O": {"mean_change_from_the_perfect_film_of_the_15_within_4_Å_eV": -0.08, "greatest_eV": {"here": 0.72, "at_the_same_sites_in_the_perfect_film": 0.9}, "number_over_+0.8_eV": {"here": 0, "at_the_same_sites_in_the_perfect_film": 1}}, "rough_addition_to_the_shifts_beside_the_defect_if_it_were_alone,_with_no_background_or_free_carriers,_as_a_point_charge_in_the_film's_calculated_static_permittivity_eV": -0.2, "mean_seconds_for_one_hole_on_16_vCPUs,_with_the_last_two_starting_from_r²SCAN's_orbitals": {"the start in PBEsol": 215, "r²SCAN": 428, "LAK": 596, "HSE06": 2619}, "run_times": ["r²SCAN ground state, with core levels and field gradients, in VASP, 2 runs (161 atoms): 686 to 782 s each on 16 vCPUs (AMD EPYC, Intel Xeon).", "single points with a core hole in r²SCAN, then LAK, then HSE06, in VASP, 4 runs (161 atoms): 3,140 to 4,856 s each on 16 vCPUs (AMD EPYC, Intel Xeon).", "LAK ground state, with core levels and field gradients, in VASP (161 atoms): 567 s on 16 vCPUs (Intel Xeon).", "HSE06 ground state, with core levels and field gradients, in VASP (161 atoms): 2,491 s on 16 vCPUs (Intel Xeon)."]}